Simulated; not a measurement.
{"formula": "Ni2AuZn4", "space_group": "I4/mmm", "property": "relaxed structure and formation energy", "method": {"name": "r²SCAN", "program": "dft", "known_error": "On alloys and other crystals with few anions or none in our tests, it missed measured formation enthalpies by 0.05 eV per atom and volumes by 1.5% on average. Its competing phases and elements may have used any of our builds. Put on one zero, their energies agreed within 0.13 meV per atom in nine of ten, but about one magnetic run in fifty ended in another state."}, "notes": ["A learned potential took the relaxation's first steps, and DFT finished it. No distortion of lower symmetry was looked for, except any that an order of spins or orbitals brings, so the crystal may be unstable against one.", "The values with spin–orbit coupling rest on a further run, with no atom moved. All the others leave it out.", "The hull is built from a list of measured and predicted phases of these elements, in the same method. Most of those were relaxed by a learned potential and then loosely by DFT, which in a few left the potential's cell as it was.", "In our tests the cohesive energies of 22 transition metals missed by 0.4 eV per atom on average, and a compound carries its elements' errors in proportion.", "The states at the Fermi level are averaged over about 0.1 eV.", "The formation energy is relative to ferromagnetic fcc Ni, fcc Au and hcp Zn.", "Our list of phases has no other structure of this formula, so none was compared."], "caution": "Some of these results are doubtful; see the notes after them.", "values": {"formation_energy_eV_per_atom": -0.126, "energy_above_hull_meV_per_atom": 107, "cohesive_energy_eV_per_atom": 2.79, "band_gap_eV": 0.0, "states_at_fermi_level_per_eV_per_atom": 0.37, "unenhanced_sommerfeld_coefficient_mJ_per_K2_per_mol_of_atoms": 0.87, "density_g_per_cm3": 9.56, "volume_Å3_per_atom": 14.3, "magnetic_order": "none", "formation_energy_with_spin_orbit_eV_per_atom": -0.134, "band_gap_with_spin_orbit_eV": 0.0, "states_at_fermi_level_with_spin_orbit_per_eV_per_atom": 0.37, "dimensions_of_bonding": 3, "is_polar": false, "nearest_neighbours_Å": {"Au–Zn": 2.54, "Ni–Zn": 2.54}, "neighbours": {"Ni": "8 Zn at 2.54 Å and 2 Ni at 2.74 Å", "Au": "8 Zn at 2.54 Å [cube]", "Zn": "2 Au at 2.54 Å, 4 Ni at 2.54 Å and 6 Zn (2 at 2.74 and 4 at 3.02 Å)"}, "shortest_distances_of_other_pairs_Å": {"Ni–Au": 3.02}, "lowest_mixture_of_other_formulas": [{"formula": "NiZn", "space_group": "P4/mmm", "share_of_atoms": 0.448, "formation_energy_eV_per_atom": -0.254, "structure_is_from": "the Materials Project"}, {"formula": "AuZn", "space_group": "P2_13", "share_of_atoms": 0.286, "formation_energy_eV_per_atom": -0.232, "structure_is_by_analogy": true}, {"formula": "Ni16Zn53", "space_group": "Cmce", "share_of_atoms": 0.266, "formation_energy_eV_per_atom": -0.201, "structure_is_from": "the Materials Project"}], "energy_above_that_mixture_meV_per_atom": 107}, "structure": {"cell": {"a": 6.046, "c": 5.474}, "sites": [["Ni", "4c", 0, 0.5, 0], ["Au", "2a", 0, 0, 0], ["Zn", "8f", 0.25, 0.25, 0.25]], "relaxed_in": "r²SCAN", "before_relaxation": {"source": "a calculated one from the Alexandria database", "space_group": "I4/mmm", "cell": {"a": 6.127, "c": 5.58}, "sites": [["Ni", "4c", 0, 0.5, 0], ["Au", "2a", 0, 0, 0], ["Zn", "8f", 0.25, 0.25, 0.25]]}}, "notes_on_the_results": {"notes": ["In a separate calculation of its elastic constants at 0 K, a strain lowered the structure's energy, so it came out mechanically unstable. These values are for it undistorted.", "The AuZn in the mixture lies 10 meV per atom below a measured form, which is in space group Pm-3m (COD 1510322).", "No lower state came from starting with parallel or opposed spins."]}, "run_times": {"relaxation_and_ground_state": ["The learned potential PET-OMat, first guess at the structure, which DFT may not use (7 atoms): 7 s on 4 vCPUs (AMD EPYC).", "r²SCAN single point, 10 runs: from 7 s (7 atoms, 7×7×7 k-mesh, light settings) to 29 s (14 atoms, 180 k-points, spin-polarised, light settings) on 4 vCPUs (Intel Xeon), summing to 2.5 min.", "r²SCAN single point, 2 runs (14 atoms, 180 k-points, spin-polarised, light settings): 8 to 44 s each on 16 vCPUs (Intel Xeon).", "r²SCAN relaxation (7 atoms, 360 k-points, 5 steps): 14 s on 4 vCPUs (Intel Xeon).", "r²SCAN single point with band energies (7 atoms, 8×8×8 k-mesh, bands at 216 k-points): 27 s on 4 vCPUs (Intel Xeon).", "r²SCAN single point with density of states (7 atoms, 192 k-points, 1,536-point k-mesh for the density of states): 18 s on 4 vCPUs (Intel Xeon).", "r²SCAN+SOC single point with density of states (7 atoms, 192 k-points, 1,536-point k-mesh for the density of states): 20 s on 16 vCPUs (Intel Xeon).", "Together these used 34 vCPU-minutes."]}}